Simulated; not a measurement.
{"series": "Crystals of M(C4H6F3O)4O (C4H6F3O is CC(C)([O-])C(F)(F)F)", "what_changes": "the metal M, or the crystal's form", "about": "These values are gathered from the members' own records, and the series may have further members that aren't given here. A pair of members is compared in the methods that have both. The methods disagree on it if two put it in opposite orders, each by more than any stated margin, and it's otherwise too close to tell if one is within that margin. Signs are counted likewise. A percentage is null where the mean size is within the margin. Agreement between methods doesn't show that they're right.", "quantities": [{"quantity": "the static energy of sublimation, in kJ/mol", "methods_and_checks": ["Plane-wave PAW DFT in VASP 6.6.1, at 520 eV, without spin–orbit coupling. rev-vdW-DF2 relaxed the crystal, with its cell and in its starting symmetry unless a mode at Γ proved clearly unstable, and the free molecule. r²SCAN-D4, r²SCAN+rVV10 and, in all but the dearest crystals, PBE0-D4 are single points on those structures. The compound is taken to stay this crystal and to evaporate whole: melting, other crystal forms, the loss of a ligand and decomposition weren't calculated, so a value doesn't show that it can be sublimed. In a check against measurements, rev-vdW-DF2 met our marks for enthalpies and temperatures, but missed our mark for changes between like compounds. They're mostly halides, carbonyls, cyclopentadienyls and β-diketonates, with no amide or alkoxide. Some vibrations, single points and gases' shapes were redone after its first scores. On 69 measured crystals the enthalpy's mean error was 13% in rev-vdW-DF2, 13% in r²SCAN-D4, 19% in r²SCAN+rVV10 and 11% in PBE0-D4, with biases of +8%, +3%, +17% and +3%. Part of that is the measurements', as two of one compound differ by 13% on average, in the 39 that have several. In rev-vdW-DF2 the change between 92 like pairs was off by 14 kJ/mol (81% of its mean size), with the right sign in 40 of the 53 changes of 10 kJ/mol or more. On 29, the kelvins at which a measured pressure is reached were off by 8%, 12%, 8% and 12%, in that order of methods, and the pressures by a mean 1.0, 1.6, 1.0 and 1.7 powers of ten. For the 16 metal-organics, hypothetical packings included, log10 of the calculated pressure over the measured one averaged +1.2, +1.9, +0.1 and +2.4, and 9 M(acac)3's entropies of sublimation were 12 to 20% too high, which r²SCAN+rVV10's high enthalpies offset. Hypothetical packings were off by 24% in 25 enthalpies and 15% in 6 temperatures, in rev-vdW-DF2. The worst temperature, ZrBr4's, was off by -44%."], "members": [{"member": "Mo(C4H6F3O)4O in C2/c, hypothetical, packed as its analogue in COD 7030472", "note": "Free Mo(C4H6F3O)4O has 1 mode under 15 cm⁻¹ in size. Unless it's only a group's turning, such a mode swings too far in the harmonic model, and each may overstate the pressure two to four times.", "rev-vdW-DF2": 125.2, "r²SCAN-D4": 113.0, "r²SCAN+rVV10": 142.0, "PBE0-D4": 99.8}, {"member": "W(C4H6F3O)4O in C2/c, COD 7030472", "note": "Free W(C4H6F3O)4O has 1 mode under 15 cm⁻¹ in size. Unless it's only a group's turning, such a mode swings too far in the harmonic model, and each may overstate the pressure two to four times.", "rev-vdW-DF2": 127.2, "r²SCAN-D4": 115.4, "r²SCAN+rVV10": 143.5, "PBE0-D4": 104.4}], "agreement": {"margin": 2.0, "all methods": {"on_each_member's_sign": {"agree": 2, "disagree": 0}, "on_each_pair's_order": {"agree": 0, "disagree": 0, "too_close_to_tell": 1}}, "r²SCAN-D4 against rev-vdW-DF2": {"on_each_member's_sign": {"agree": 2, "disagree": 0}, "on_each_pair's_order": {"agree": 0, "disagree": 0, "too_close_to_tell": 1}, "mean_difference": -12.0, "mean_absolute_difference_as_percent_of_the_mean_size": 9.5, "mean_absolute_difference_in_changes_between_members_as_percent_of_their_mean_size": null}, "r²SCAN+rVV10 against rev-vdW-DF2": {"on_each_member's_sign": {"agree": 2, "disagree": 0}, "on_each_pair's_order": {"agree": 0, "disagree": 0, "too_close_to_tell": 1}, "mean_difference": 16.5, "mean_absolute_difference_as_percent_of_the_mean_size": 13.1, "mean_absolute_difference_in_changes_between_members_as_percent_of_their_mean_size": null}, "PBE0-D4 against rev-vdW-DF2": {"on_each_member's_sign": {"agree": 2, "disagree": 0}, "on_each_pair's_order": {"agree": 0, "disagree": 0, "too_close_to_tell": 1}, "mean_difference": -24.1, "mean_absolute_difference_as_percent_of_the_mean_size": 19.1, "mean_absolute_difference_in_changes_between_members_as_percent_of_their_mean_size": null}}}, {"quantity": "the temperature at which the crystal's vapour pressure is 133 Pa, in K", "methods_and_checks": ["Plane-wave PAW DFT in VASP 6.6.1, at 520 eV, without spin–orbit coupling. rev-vdW-DF2 relaxed the crystal, with its cell and in its starting symmetry unless a mode at Γ proved clearly unstable, and the free molecule. r²SCAN-D4, r²SCAN+rVV10 and, in all but the dearest crystals, PBE0-D4 are single points on those structures. The compound is taken to stay this crystal and to evaporate whole: melting, other crystal forms, the loss of a ligand and decomposition weren't calculated, so a value doesn't show that it can be sublimed. Every method shares rev-vdW-DF2's harmonic vibrations. The crystal has no thermal expansion or disorder, which overstates the entropy of sublimation and the pressure. The gas is ideal, with one conformer and any mirror image. Above its melting point the real pressure is the liquid's, which is lower. In a check against measurements, rev-vdW-DF2 met our marks for enthalpies and temperatures, but missed our mark for changes between like compounds. They're mostly halides, carbonyls, cyclopentadienyls and β-diketonates, with no amide or alkoxide. Some vibrations, single points and gases' shapes were redone after its first scores. On 69 measured crystals the enthalpy's mean error was 13% in rev-vdW-DF2, 13% in r²SCAN-D4, 19% in r²SCAN+rVV10 and 11% in PBE0-D4, with biases of +8%, +3%, +17% and +3%. Part of that is the measurements', as two of one compound differ by 13% on average, in the 39 that have several. In rev-vdW-DF2 the change between 92 like pairs was off by 14 kJ/mol (81% of its mean size), with the right sign in 40 of the 53 changes of 10 kJ/mol or more. On 29, the kelvins at which a measured pressure is reached were off by 8%, 12%, 8% and 12%, in that order of methods, and the pressures by a mean 1.0, 1.6, 1.0 and 1.7 powers of ten. For the 16 metal-organics, hypothetical packings included, log10 of the calculated pressure over the measured one averaged +1.2, +1.9, +0.1 and +2.4, and 9 M(acac)3's entropies of sublimation were 12 to 20% too high, which r²SCAN+rVV10's high enthalpies offset. Hypothetical packings were off by 24% in 25 enthalpies and 15% in 6 temperatures, in rev-vdW-DF2. The worst temperature, ZrBr4's, was off by -44%."], "members": [{"member": "Mo(C4H6F3O)4O in C2/c, hypothetical, packed as its analogue in COD 7030472", "note": "Free Mo(C4H6F3O)4O has 1 mode under 15 cm⁻¹ in size. Unless it's only a group's turning, such a mode swings too far in the harmonic model, and each may overstate the pressure two to four times.", "rev-vdW-DF2": 408.0, "r²SCAN-D4": 366.0, "r²SCAN+rVV10": 466.0, "PBE0-D4": 322.0}, {"member": "W(C4H6F3O)4O in C2/c, COD 7030472", "note": "Free W(C4H6F3O)4O has 1 mode under 15 cm⁻¹ in size. Unless it's only a group's turning, such a mode swings too far in the harmonic model, and each may overstate the pressure two to four times.", "rev-vdW-DF2": 423.0, "r²SCAN-D4": 382.0, "r²SCAN+rVV10": 481.0, "PBE0-D4": 344.0}], "agreement": {"margin": 5.0, "all methods": {"on_each_member's_sign": {"agree": 2, "disagree": 0}, "on_each_pair's_order": {"agree": 1, "disagree": 0}}, "r²SCAN-D4 against rev-vdW-DF2": {"on_each_member's_sign": {"agree": 2, "disagree": 0}, "on_each_pair's_order": {"agree": 1, "disagree": 0}, "mean_difference": -41.5, "mean_absolute_difference_as_percent_of_the_mean_size": 10.0, "mean_absolute_difference_in_changes_between_members_as_percent_of_their_mean_size": 6.7}, "r²SCAN+rVV10 against rev-vdW-DF2": {"on_each_member's_sign": {"agree": 2, "disagree": 0}, "on_each_pair's_order": {"agree": 1, "disagree": 0}, "mean_difference": 58.0, "mean_absolute_difference_as_percent_of_the_mean_size": 14.0, "mean_absolute_difference_in_changes_between_members_as_percent_of_their_mean_size": 0.0}, "PBE0-D4 against rev-vdW-DF2": {"on_each_member's_sign": {"agree": 2, "disagree": 0}, "on_each_pair's_order": {"agree": 1, "disagree": 0}, "mean_difference": -82.5, "mean_absolute_difference_as_percent_of_the_mean_size": 19.9, "mean_absolute_difference_in_changes_between_members_as_percent_of_their_mean_size": 46.7}}}]}